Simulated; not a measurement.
{"formula": "CrRh2Ir", "space_group": "P4/mmm", "property": "altermagnetism and spin splitting", "method": {"name": "r²SCAN", "program": "dft", "known_error": "Its classing of a given order agreed with a second analysis for all 137 antiferromagnets in our tests, so it is as sure as the calculated order and structure."}, "notes": ["The values leave out spin–orbit coupling.", "The remaining notes are on the crystal's structure and ground state.", "r²SCAN puts the magnetic metals Cr, Fe and Co too low in energy beside many of their compounds, so one that has been made can seem unstable, most of all where that element is among its competing phases.", "r²SCAN can give a metal moments that are too large, or that the real one lacks, and can choose the wrong order."], "caution": "The crystal's structure or ground state is in some doubt; see the notes after the results.", "values": {"is_altermagnet": false, "largest_spin_moment_within_a_sphere_μB": 2.7}, "structure": {"cell": {"a": 3.785, "c": 3.807}, "sites": [["Cr", "1a", 0, 0, 0], ["Rh", "2e", 0, 0.5, 0.5], ["Ir", "1c", 0.5, 0.5, 0]], "relaxed_in": "r²SCAN", "starting_structure": "a calculated one from the Open Quantum Materials Database"}, "ground_state": {"method": "r²SCAN", "program": "dft", "energy_above_hull_meV_per_atom": 6, "magnetic_order": "antiferromagnetic", "kind_of_order_is_decided_in_this_method": false}, "notes_on_the_results": {"notes": ["In the calculated order, spins are opposed in all of the Cr–Cr pairs at 3.79 Å and in all at 3.81 Å. The real crystal's pattern can be another.", "It isn't an altermagnet, since a translation takes one spin's atoms to the other's, which makes the two spins' bands the same at every k-point. None of the orders that were searched is one.", "The remaining notes are on the crystal's structure and ground state.", "The magnetic order is undecided, since the lowest states are too close to rank with confidence."]}}